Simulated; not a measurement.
{"material": "amorphous SiO₂/largely crystalline HfO₂ with an oxide layer of Hg", "family": "dipole layers between amorphous silica and largely crystalline hafnia", "design": {"dopant": "Hg", "codopant": null, "share": 50}, "added_cations_1e14_per_cm2": {"Hg": 7.26}, "method": "Learned potentials made this structure. NEP89 quenched the two films, and PET-MAD relaxed them, and then, with every mass set to 25 u, melted the middle of the stack at 5000 K, held it at 3200 K for 4.5 ps, cooled it to 1400 K in 9 ps and then to 100 K, and relaxed it. r²SCAN at 500 eV (PAW, Γ point, dipole correction) then relaxed it for up to 12 steps, towards 0.12 eV/Å. Atoms tagged 0 stayed where the potentials put them, and those tagged 2 moved as one body. The undoped stacks' and crystalline oxides' values were calculated beforehand in the DFT code, with the same PAW files. A threshold shift is the vacuum step of a blank, which is the same stack with a layer of HfO₂, less this stack's.", "check_against_measurements": "This method missed its check: for six elements, differences between mean shifts were 0.32 V off, where 0.25 was allowed and predicting no change gives 0.44. That supports a large change's direction, and not its size. The other quantities are unchecked. No measured shift was compared for Hg.", "limits": "There is no silicon channel, gate metal or fixed charge, and the layer was put at the interface by hand. The potentials have no explicit long-range electrostatics. PET-MAD's energies favour large dipoles more than r²SCAN's do, so it probably exaggerates differences between layers. The slab's free faces can set its gap. The melt's height is fixed by an assumed volume for each oxide, which the added thickness mostly repeats.", "note": "This is one small glass. Its step scatters from glass to glass by 0.6 to 1.2 V, depending on the layer, so only the mean of many is a prediction. A state's shares are as the DFT code divides it among the atoms, and another division would give other shares.", "zero_of_the_shifts": "The blank only adds HfO₂ to HfO₂, which should shift nothing, yet its vacuum step lies 0.26 ± 0.05 V from that of the stack with no layer, for an unknown cause. So the zero of these shifts is unsure by about that much, and those from the blank were mostly more negative than the measured ones.", "r2SCAN": {"vacuum_step_hafnia_less_silica_eV": -0.716, "slab_gap_eV": 1.601, "highest_filled_state_shares": {"Si": 0.0, "O": 0.84, "Hf": 0.05, "Hg": 0.11}, "lowest_empty_state_shares": {"Si": 0.0, "O": 0.5, "Hf": 0.05, "Hg": 0.45}, "threshold_shift_V": -0.688, "largest_force_left_eV_per_angstrom": 1.232, "dopants": {"Hg": {"effective_coordination_number": 2.6, "oxygen_bond_angstrom": 2.099, "share_of_its_oxygens_on_Si": 0.17, "share_of_its_oxygens_on_Hf": 0.78}}, "Si_O_Si_bridges": 46, "oxygens_on_one_Si": 4, "O_O_bonds": 0}, "structure_from_the_learned_potentials": {"cell_angstrom": [10.5, 10.5, 29.0], "elements": "Si O Si O O Si Si O Si O O O O Si O Si O O O O Si O Si O O Si Si Si O O O O Si O O Si O O O Si O O O Si O Si O O O O O O O Si Si O O O O O O O Si Si Si O Si O O Si O O O Hf O O O Hf Hf O Hf O O O O O O O O O O Hf O O O Hf O O O Hf O O O O O Hf O O O Hf O Hf O Hf Hf O Hf O O O O O Hf Hf O Hf Hf O O O Hf O Hf Hf O O Hf O O O Hf O Hf Hf O O Hg O Hg O Hg O Hg O Hg Hg O Hg Hg O", "tags": "0000110001101111111110100001111010101101010011010100110011100000000011001221112122121221222111111121221122212212212212111222111122122112212221111111111111111111", "positions_angstrom": [[4.75, 7.036, 8.602], [2.42, 5.132, 5.856], [0.911, 1.338, 6.121], [9.968, 1.146, 5.352], [8.341, 0.832, 11.914], [7.194, 5.513, 9.258], [4.015, 5.354, 6.234], [6.361, 6.863, 8.812], [9.177, 10.267, 5.785], [10.017, 7.997, 9.519], [5.798, 0.183, 11.69], [8.077, 5.046, 7.955], [10.328, 9.64, 11.721], [4.321, 0.54, 11.042], [6.193, 4.466, 10.044], [9.481, 8.425, 10.992], [2.683, 4.097, 10.313], [10.27, 0.871, 18.217], [4.558, 0.847, 9.453], [1.982, 8.794, 9.562], [1.629, 4.778, 9.312], [4.184, 5.686, 7.843], [2.984, 8.294, 10.759], [8.884, 2.545, 8.067], [4.571, 6.675, 5.446], [6.017, 2.934, 6.209], [1.333, 4.062, 6.45], [7.259, 0.045, 10.995], [2.3, 7.316, 11.806], [6.326, 6.059, 12.116], [3.486, 9.707, 11.383], [9.097, 10.41, 7.425], [0.346, 3.301, 13.043], [2.568, 8.235, 5.465], [3.508, 1.817, 11.624], [8.727, 3.839, 7.094], [7.942, 9.038, 10.854], [7.13, 0.892, 9.605], [7.56, 3.459, 6.004], [9.7, 5.5, 11.138], [10.188, 4.301, 6.456], [6.98, 3.461, 12.488], [1.618, 2.688, 5.615], [0.97, 7.788, 8.818], [1.711, 6.345, 8.89], [9.907, 0.708, 11.477], [4.386, 8.223, 7.542], [0.192, 1.84, 12.287], [6.209, 0.022, 7.461], [9.939, 0.878, 9.87], [0.701, 8.116, 7.283], [10.209, 9.089, 5.265], [4.475, 4.176, 12.135], [3.14, 3.413, 11.708], [6.171, 10.5, 5.831], [0.667, 1.459, 7.721], [8.328, 5.742, 10.374], [7.813, 4.922, 15.584], [4.177, 7.448, 10.039], [5.818, 1.536, 5.37], [7.659, 10.104, 5.255], [1.819, 3.884, 7.971], [4.148, 8.184, 5.919], [5.887, 1.155, 8.571], [1.2, 8.951, 5.979], [4.926, 4.071, 5.816], [9.696, 1.158, 8.311], [5.078, 9.391, 5.33], [0.175, 4.806, 10.034], [6.016, 4.51, 11.711], [1.77, 10.483, 5.991], [5.759, 2.565, 7.78], [9.369, 8.703, 16.695], [4.372, 2.579, 23.321], [0.372, 9.583, 21.732], [6.947, 4.308, 20.09], [9.563, 5.882, 17.593], [6.463, 9.826, 19.268], [7.038, 7.829, 22.218], [10.418, 3.265, 14.572], [4.374, 6.078, 23.32], [3.229, 0.83, 23.742], [7.089, 0.96, 17.899], [5.671, 7.827, 23.69], [5.762, 7.041, 15.424], [0.374, 6.081, 21.732], [5.622, 9.582, 21.734], [8.154, 0.691, 15.199], [0.419, 4.329, 23.687], [8.148, 2.579, 21.929], [8.15, 6.079, 21.927], [2.983, 4.619, 18.085], [6.83, 7.821, 20.007], [7.01, 6.103, 18.032], [4.452, 6.694, 18.211], [5.772, 5.926, 19.651], [1.45, 0.714, 20.129], [6.994, 9.017, 17.46], [8.478, 4.329, 23.74], [0.156, 5.569, 19.322], [5.619, 2.58, 21.734], [3.23, 7.83, 23.742], [1.905, 8.186, 20.185], [1.83, 6.297, 18.324], [0.369, 2.578, 21.729], [9.624, 2.578, 23.317], [3.228, 4.33, 23.745], [4.51, 9.571, 18.921], [5.67, 4.328, 23.69], [9.626, 9.578, 23.32], [6.907, 1.132, 20.175], [9.623, 6.078, 23.317], [0.422, 0.83, 23.689], [9.829, 4.287, 16.266], [1.787, 4.329, 22.216], [2.9, 9.58, 21.93], [5.928, 5.417, 16.517], [5.622, 6.079, 21.733], [4.557, 0.39, 15.395], [8.803, 2.851, 17.101], [1.582, 4.266, 20.091], [8.48, 0.831, 23.744], [4.374, 9.579, 23.319], [7.037, 0.829, 22.219], [9.967, 7.493, 19.523], [0.292, 9.58, 19.489], [8.43, 7.653, 18.166], [6.172, 3.479, 17.609], [2.897, 2.58, 21.931], [2.901, 6.078, 21.93], [7.717, 2.798, 18.839], [5.67, 0.831, 23.691], [1.786, 0.828, 22.215], [3.1, 8.167, 18.672], [0.57, 6.0, 15.148], [8.149, 9.58, 21.936], [1.789, 7.829, 22.216], [2.859, 2.515, 18.491], [8.48, 7.826, 23.744], [0.421, 7.83, 23.688], [7.036, 4.329, 22.216], [8.741, 9.601, 19.136], [8.671, 0.126, 17.028], [0.804, 2.447, 19.209], [9.878, 4.476, 12.382], [4.074, 4.633, 16.435], [7.378, 5.856, 13.824], [9.808, 7.028, 11.829], [4.427, 2.279, 19.887], [1.927, 3.658, 12.774], [7.499, 2.128, 13.972], [4.251, 4.626, 19.636], [2.41, 9.778, 14.664], [1.561, 9.134, 17.802], [5.379, 9.024, 15.588], [5.302, 1.909, 16.515], [0.926, 3.896, 17.565], [0.874, 7.7, 16.343], [1.522, 6.673, 13.517], [9.569, 3.638, 19.488]]}, "structure_after_r2SCAN": {"cell_angstrom": [10.5, 10.5, 29.0], "elements": "Si O Si O O Si Si O Si O O O O Si O Si O O O O Si O Si O O Si Si Si O O O O Si O O Si O O O Si O O O Si O Si O O O O O O O Si Si O O O O O O O Si Si Si O Si O O Si O O O Hf O O O Hf Hf O Hf O O O O O O O O O O Hf O O O Hf O O O Hf O O O O O Hf O O O Hf O Hf O Hf Hf O Hf O O O O O Hf Hf O Hf Hf O O O Hf O Hf Hf O O Hf O O O Hf O Hf Hf O O Hg O Hg O Hg O Hg O Hg Hg O Hg Hg O", "tags": "0000110001101111111110100001111010101101010011010100110011100000000011001221112122121221222111111121221122212212212212111222111122122112212221111111111111111111", "positions_angstrom": [[4.75, 7.036, 8.602], [2.42, 5.132, 5.856], [0.911, 1.338, 6.121], [9.968, 1.146, 5.352], [8.311, 0.894, 11.945], [7.184, 5.522, 9.237], [4.015, 5.354, 6.234], [6.361, 6.863, 8.812], [9.177, 10.267, 5.785], [10.049, 8.06, 9.561], [5.78, 0.245, 11.692], [8.077, 5.046, 7.955], [10.327, 9.743, 11.757], [4.304, 0.565, 11.022], [6.098, 4.546, 9.974], [9.493, 8.518, 11.019], [2.698, 4.155, 10.297], [10.905, 1.931, 18.1], [4.552, 0.826, 9.432], [2.017, 8.834, 9.468], [1.619, 4.794, 9.301], [4.184, 5.686, 7.843], [3.003, 8.349, 10.666], [8.884, 2.545, 8.067], [4.571, 6.675, 5.446], [6.017, 2.934, 6.209], [1.333, 4.062, 6.45], [7.249, 0.106, 11.011], [2.242, 7.304, 11.607], [6.209, 6.121, 12.113], [3.482, 9.721, 11.367], [9.097, 10.41, 7.425], [0.378, 3.486, 13.128], [2.568, 8.235, 5.465], [3.468, 1.836, 11.574], [8.727, 3.839, 7.094], [7.95, 9.105, 10.877], [7.129, 0.923, 9.609], [7.56, 3.459, 6.004], [9.678, 5.559, 11.134], [10.188, 4.301, 6.456], [7.048, 3.536, 12.192], [1.618, 2.688, 5.615], [0.97, 7.788, 8.818], [1.714, 6.356, 8.868], [9.887, 0.831, 11.535], [4.386, 8.223, 7.542], [0.085, 1.973, 12.449], [6.209, 0.022, 7.461], [9.937, 0.973, 9.909], [0.701, 8.116, 7.283], [10.209, 9.089, 5.265], [4.489, 4.156, 12.14], [3.143, 3.44, 11.674], [6.171, 10.5, 5.831], [0.667, 1.459, 7.721], [8.275, 5.724, 10.407], [8.308, 6.055, 15.466], [4.206, 7.474, 10.035], [5.818, 1.536, 5.37], [7.659, 10.104, 5.255], [1.819, 3.884, 7.971], [4.148, 8.184, 5.919], [5.887, 1.155, 8.571], [1.2, 8.951, 5.979], [4.926, 4.071, 5.816], [9.696, 1.158, 8.311], [5.078, 9.391, 5.33], [0.171, 4.873, 10.044], [5.97, 4.579, 11.625], [1.77, 10.483, 5.991], [5.759, 2.565, 7.78], [9.924, 9.9, 16.769], [4.886, 3.807, 23.225], [0.886, 10.811, 21.637], [7.486, 5.564, 20.01], [10.032, 6.918, 17.608], [6.884, 11.021, 19.258], [7.552, 9.057, 22.122], [10.652, 3.818, 14.672], [4.888, 7.306, 23.224], [3.743, 2.058, 23.647], [7.415, 2.15, 17.854], [6.185, 9.056, 23.594], [6.357, 8.28, 15.292], [0.888, 7.309, 21.636], [6.136, 10.81, 21.638], [8.405, 1.382, 15.169], [0.933, 5.557, 23.591], [8.662, 3.807, 21.833], [8.664, 7.308, 21.831], [3.438, 5.774, 17.946], [7.322, 9.01, 19.9], [7.46, 7.357, 17.927], [4.913, 7.85, 18.116], [6.244, 7.086, 19.558], [1.994, 1.895, 20.025], [7.5, 10.217, 17.454], [8.992, 5.557, 23.644], [0.648, 6.82, 19.316], [6.133, 3.808, 21.638], [3.744, 9.058, 23.646], [2.37, 9.38, 20.038], [2.246, 7.44, 18.158], [0.883, 3.806, 21.634], [10.138, 3.806, 23.221], [3.742, 5.558, 23.649], [4.947, 10.711, 18.757], [6.184, 5.556, 23.594], [10.14, 10.806, 23.225], [7.461, 2.324, 20.108], [10.137, 7.306, 23.222], [0.936, 2.058, 23.594], [10.266, 5.2, 16.246], [2.301, 5.558, 22.121], [3.414, 10.808, 21.834], [6.458, 6.648, 16.402], [6.136, 7.307, 21.637], [4.9, 1.699, 15.709], [9.228, 3.778, 17.106], [2.101, 5.448, 19.917], [8.994, 2.059, 23.649], [4.888, 10.808, 23.223], [7.551, 2.057, 22.123], [10.453, 8.74, 19.46], [0.735, 10.792, 19.465], [8.865, 8.83, 18.173], [6.781, 4.846, 17.606], [3.411, 3.808, 21.836], [3.415, 7.306, 21.834], [8.199, 3.967, 18.894], [6.184, 2.059, 23.596], [2.3, 2.057, 22.119], [3.574, 9.258, 18.551], [1.108, 6.729, 15.276], [8.663, 10.808, 21.841], [2.303, 9.057, 22.12], [3.428, 3.596, 18.336], [8.994, 9.055, 23.648], [0.935, 9.059, 23.593], [7.55, 5.557, 22.12], [9.181, 10.88, 19.107], [9.07, 1.287, 17.052], [1.324, 3.609, 19.112], [9.871, 4.569, 12.394], [4.591, 5.814, 16.329], [7.456, 6.17, 13.643], [9.755, 7.097, 11.838], [4.908, 3.477, 19.859], [1.952, 3.701, 12.745], [7.639, 2.552, 13.825], [4.742, 5.768, 19.473], [3.074, 11.994, 16.917], [2.107, 10.236, 17.509], [5.814, 10.191, 15.744], [5.84, 3.339, 16.591], [1.472, 4.84, 17.355], [1.053, 8.644, 16.199], [1.754, 7.032, 13.453], [10.099, 4.748, 19.365]]}, "run_times": ["melt and quench of 2 cells with the learned potential PET-MAD, 64 runs (160 atoms): 2,447 to 7,797 s each on 4 vCPUs (AMD EPYC, Intel Xeon).", "r²SCAN relaxation, 121 runs (160 atoms): 114 to 1,939 s each on 16 vCPUs (AMD EPYC, Intel Xeon).", "HSE06 single point, 3 runs (160 atoms): 553 to 1,151 s each on 16 vCPUs (AMD EPYC, Intel Xeon)."]}